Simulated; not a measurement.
{"formula": "Tl2ZnSnBr6", "space_group": "R-3", "property": "relaxed structure and formation energy", "method": {"name": "r²SCAN+rVV10", "program": "our DFT code"}, "notes": ["The values with spin–orbit coupling rest on a further run, with no atom moved. All the others leave it out. In our tests on six compounds, our DFT code and VASP differed by 0.01 eV per atom on average in the coupling's effect on the formation energy.", "The hull is built from a list of measured and predicted phases of these elements, in the same method. Most of those were relaxed by a learned potential and then loosely by DFT, which in a few left the potential's cell as it was.", "Without spin–orbit coupling, which lowers free atoms of Tl, Pb, Bi and Po, the cohesive energy is too high.", "Our list of phases has no other structure of this formula, so none was compared.", "Without spin–orbit coupling, the gap in r²SCAN+rVV10 of a halide of Tl or Pb is typically about 10% too narrow."], "values": {"formation_energy_eV_per_atom": -0.884, "energy_above_hull_meV_per_atom": 70, "cohesive_energy_eV_per_atom": 2.76, "band_gap_eV": 1.89, "gap_is_direct": false, "least_direct_gap_eV": 2.38, "density_g_per_cm3": 5.69, "volume_Å3_per_atom": 31.32, "magnetic_order": "none", "formation_energy_with_spin_orbit_eV_per_atom": -0.843, "band_gap_with_spin_orbit_eV": 1.85, "least_direct_gap_with_spin_orbit_eV": 2.34, "dimensions_of_bonding": 3, "is_polar": false, "nearest_neighbours_Å": {"Zn–Br": 2.6, "Sn–Br": 2.92, "Tl–Br": 3.31}, "neighbours": {"Tl": "6 Br (3 at 3.31 and 3 at 3.50 Å) [3 more Br at 4.08 Å]", "Zn": "6 Br at 2.60 Å [ZnBr₆ octahedron]", "Sn": "6 Br at 2.92 Å [SnBr₆ octahedron, angles 85 to 95°]", "Br": "1 Zn at 2.60 Å, 1 Sn at 2.92 Å (Zn–Br–Sn 155°) and 2 Tl at 3.31 and 3.50 Å"}, "lowest_mixture_of_other_formulas": [{"formula": "Tl2ZnBr4", "space_group": "P2_1/m", "share_of_atoms": 0.525, "formation_energy_eV_per_atom": -0.998, "structure_is_by_analogy": true}, {"formula": "TlSn2Br5", "space_group": "I4/mcm", "share_of_atoms": 0.4, "formation_energy_eV_per_atom": -0.884, "structure_is_from": "the Materials Project"}, {"formula": "ZnBr2", "space_group": "I4_1/acd", "share_of_atoms": 0.075, "formation_energy_eV_per_atom": -1.011, "structure_is_from": "the Materials Project"}], "energy_above_that_mixture_meV_per_atom": 70}, "structure": {"cell": {"a": 7.769, "c": 17.975}, "sites": [["Tl", "6c", 0, 0, 0.236], ["Zn", "3a", 0, 0, 0], ["Sn", "3b", 0, 0, 0.5], ["Br", "18f", 0.0272, 0.4371, 0.7489]], "relaxed_in": "r²SCAN+rVV10", "before_relaxation": {"source": "a calculated one from the Alexandria database", "space_group": "R3", "cell": {"a": 7.819, "c": 23.3}, "sites": [["Tl", "3a", 0, 0, 0], ["Tl", "3a", 0, 0, 0.4841], ["Zn", "3a", 0, 0, 0.232], ["Sn", "3a", 0, 0, 0.7907], ["Br", "9b", 0.0533, 0.3486, 0.8967], ["Br", "9b", 0.0545, 0.7052, 0.3954]]}}, "notes_on_the_results": {"notes": ["DFT reaches this structure both by itself and after a learned potential has taken the relaxation's first steps. No distortion of lower symmetry was looked for, except any that an order of spins or orbitals brings, so the crystal may be unstable against one.", "The crystal's relaxation began in space group R3 with 10 atoms in the primitive cell, and ended within 0.03 Å of the higher symmetry of space group R-3.", "Through its 6 Br, Tl shares a face with 1 Zn, edges with 3 Tl and 3 Sn, and corners with 3 Zn. Through its 6 Br, Zn shares faces with 2 Tl, and corners with 6 Tl and 6 Sn. Through its 6 Br, Sn shares edges with 6 Tl, and corners with 6 Zn.", "The formation energy is relative to hcp Tl, hcp Zn, grey Sn and solid Br₂.", "No moments survive from a start with parallel spins.", "The band gap is indirect, from the zone-boundary point k = (0, 0.5, 1) to the zone-boundary point k = (0.5, 0, 0.5). The least direct gap lies at the zone-boundary point k = (0.5, 0, 0.5). Here k is in the reciprocal axes of the conventional cell."], "on_the_method": {"known_error": "On compounds with a large volume per atom in our tests, it missed measured formation enthalpies by 0.06 eV per atom and volumes by 1.7% on average. Its competing phases and elements may have used any of our builds. Put on one zero, their energies agreed within 0.13 meV per atom in nine of ten, but about one magnetic run in fifty ended in another state."}}, "run_times": {"relaxation_and_ground_state": ["The learned potential PET-MAD, first guess at the structure, which DFT may not use (10 atoms): 15 s on 4 vCPUs (AMD EPYC).", "Our DFT code, r²SCAN+rVV10 single point, 3 runs (10 atoms): from 9 s (3×3×3 k-mesh) to 25 s (25 k-points, spin-polarised) on 4 vCPUs (Intel Xeon), summing to 57 s.", "Our DFT code, r²SCAN+rVV10 relaxation, 5 runs (10 atoms): from 12 s (3×3×3 k-mesh, 2 steps) to 64 s (25 k-points, 16 steps) on 4 vCPUs (Intel Xeon), summing to 2.9 min.", "Our DFT code, r²SCAN+rVV10 relaxation (10 atoms, 5×5×5 k-mesh, 2 steps): 8 s on 16 vCPUs (Intel Xeon).", "Our DFT code, r²SCAN+rVV10 single point with band energies, 2 runs (10 atoms, 3×3×3 k-mesh): 9 s (bands at 45 k-points) and 13 s (bands at 48 k-points) on 16 vCPUs (Intel Xeon).", "Our DFT code, r²SCAN+rVV10+SOC single point with band energies (10 atoms, 3×3×3 k-mesh, bands at 9 k-points): 15 s on 16 vCPUs (Intel Xeon).", "Together these used 28 vCPU-minutes."]}}